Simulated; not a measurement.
{"formula": "Na2SrThTe4", "space_group": "P2/m", "property": "orbital make-up of the electronic states", "method": {"name": "r²SCAN+rVV10, with Löwdin's projections of the states", "program": "our DFT code", "known_error": "In our tests on 61 crystals, our DFT code and VASP agreed within 0.05 eV on a centre and 1 point on a share nine times in ten, but another choice of orbitals often changes a share by 10 to 60% of itself, and typically moves a centre by 0.1 eV, or by 0.3 for an early metal's d and 0.7 for a metal's p."}, "notes": ["Our DFT code projects the states on free atoms' orbitals, made orthogonal by Löwdin's method, and our own script averages over energy, so counts and shares are approximate.", "A shell's centre is the mean energy of the middle 80% of its filled states, over all its element's atoms, and its marks are the means around their 10% and 90% points. Its count includes its share of the bonds, so a formally empty shell has one too.", "Energies are from the valence-band top, and states are counted down to −12 eV, or −17 for Th 6d, Te 5s and Te 5p. A shell may have gaps between its marks, so its centre is a mean and needn't be a level. Weight in a distant band can pull a mark far out, and the centre too.", "The shares of the highest filled and the lowest empty state are means over any states that are degenerate with them. Those within 0.3 eV can differ, since a flatter band nearby can outweigh that state.", "In reality the 5f states of Th are much changed by spin–orbit coupling and by correlation, which are left out, so their figures are only a rough guide.", "The rest of the states lies in shells that aren't named, such as most elements' outer s, or in no orbital, as between the atoms. Most metals' empty p shells aren't projected on, so their neighbours' counts and shares take in part of that weight.", "The empty d shell of Sr is projected on for the shares, and not for the counts.", "The d shells of Sr and Th are wide enough to take in part of the neighbours' states, so their weight in the filled states can be too high.", "The f shell of Th is empty in the free atom, so its count is mixed in from other states, and its weight in the filled states depends much on the projection.", "r²SCAN puts the empty f levels of Th too low, so their share of the lowest empty states can be too high.", "These states are calculated without spin–orbit coupling, which would split Te 5p, Th 5f and Th 6d.", "The remaining notes are on the crystal's structure and ground state.", "The gap in r²SCAN+rVV10 is typically 20 to 30% too narrow, by our tests.", "With spin–orbit coupling a gap in r²SCAN+rVV10 is usually too narrow, so it needn't be nearer the real one than the gap without."], "structure": {"cell": {"a": 7.841, "b": 4.602, "c": 7.985, "beta": 109.32}, "sites": [["Na", "1a", 0, 0, 0], ["Na", "1f", 0, 0.5, 0.5], ["Sr", "1e", 0.5, 0.5, 0], ["Th", "1g", 0.5, 0, 0.5], ["Te", "2m", 0.2543, 0, 0.7361], ["Te", "2n", 0.2569, 0.5, 0.2652]], "relaxed_in": "r²SCAN+rVV10", "starting_structure": "a calculated one from the Alexandria database"}, "values": {"filled_shells": {"Th 6d": {"electrons_per_atom": 2.4, "centre_eV": null, "lower_mark_eV": null, "upper_mark_eV": -1.0}, "Th 5f": {"electrons_per_atom": 0.6, "centre_eV": -0.86, "lower_mark_eV": -3.0, "upper_mark_eV": -0.3}, "Te 5s": {"electrons_per_atom": 1.8, "centre_eV": -9.78, "lower_mark_eV": -10.2, "upper_mark_eV": -9.2}, "Te 5p": {"electrons_per_atom": 4.9, "centre_eV": -1.35, "lower_mark_eV": -2.5, "upper_mark_eV": -0.4}}, "shares_within_0.3_eV_of_the_valence_band_top_percent": {"Te 5p": 88, "Th 5f": 6, "Sr 4d": 2, "Th 6d": 2, "the rest": 2}, "shares_within_0.3_eV_of_the_conduction_band_bottom_percent": {"Th 6d": 72, "Te 5p": 8, "Th 5f": 6, "Sr 4d": 4, "Te 5s": 1, "the rest": 10}, "shares_of_the_highest_filled_state_percent": {"Te 5p": 88, "Th 5f": 10, "the rest": 2}, "shares_of_the_lowest_empty_state_percent": {"Th 6d": 76, "Sr 4d": 8, "Te 5p": 6, "the rest": 9}}, "ground_state": {"method": "r²SCAN+rVV10", "program": "our DFT code", "energy_above_hull_meV_per_atom": 21, "magnetic_order": "none"}, "notes_on_the_results": {"notes": ["Part of Th 6d lies far down, among the s bands, which pull its lower mark down to −8.9 eV, and can pull its centre too, which comes out at −2.53 eV, so neither is given as a value."]}, "run_times": {"this_property": ["Our DFT code, r²SCAN+rVV10 single point with density of states, 2 runs (8 atoms, 96 k-points, 768-point k-mesh for the density of states): 16 to 39 s each on 16 vCPUs.", "Of these, the runs added for the analysis of the shells (methods run: r²SCAN+rVV10) used 4.3 vCPU-minutes.", "Of these, the runs added for the analysis of the band edges (methods run: r²SCAN+rVV10) used 10 vCPU-minutes.", "A calculation may also rest on runs that weren't added for it."]}}